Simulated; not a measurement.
{"formula": "Cr3S4", "space_group": "Fd-3m", "property": "orbital make-up of the electronic states", "method": {"name": "r²SCAN, with Löwdin's projections of the states", "program": "our DFT code", "known_error": "In our tests on 61 crystals, our DFT code and VASP agreed within 0.05 eV on a centre and 1 point on a share nine times in ten, but another choice of orbitals often changes a share by 10 to 60% of itself, and typically moves a centre by 0.1 eV, or by 0.3 for an early metal's d and 0.7 for a metal's p."}, "notes": ["Our DFT code projects the states on free atoms' orbitals, made orthogonal by Löwdin's method, and our own script averages over energy, so counts and shares are approximate.", "A shell's centre is the mean energy of the middle 80% of its filled states, over all its element's atoms, and its marks are the means around their 10% and 90% points. Its count includes its share of the bonds, so a formally empty shell has one too.", "Energies are from the Fermi level, and states are counted down to −17 eV. A shell may have gaps between its marks, so its centre is a mean and needn't be a level. Weight in a distant band can pull a mark far out, and the centre too.", "Densities of states are of both spins, and are converged to about 5%, except beside narrow peaks and in dips. Those at the Fermi level are averaged over about 0.1 eV, so beside a steep edge they take in its tail.", "The rest of the states lies in shells that aren't named, such as most elements' outer s, or in no orbital, as between the atoms. Most metals' empty p shells aren't projected on, so their neighbours' counts and shares take in part of that weight.", "The remaining notes are on the crystal's structure and ground state.", "Without a U, r²SCAN can turn an insulating sulfide or selenide with moments into a metal, as r²SCAN did GaV₄S₈ in our tests, though most such metals had no gap in HSE06 either.", "r²SCAN can give a metal moments that are too large, or that the real one lacks, and can choose the wrong order.", "r²SCAN's large moments on Cr made several metals' volumes over 5% too large in our tests."], "caution": "The crystal's structure or ground state is in some doubt; see the notes after the results.", "structure": {"origin_choice": 2, "cell": {"a": 10.061}, "sites": [["Cr", "8a", 0.125, 0.125, 0.125], ["Cr", "16d", 0.5, 0.5, 0.5], ["S", "32e", 0.2596, 0.2596, 0.2596]], "relaxed_in": "r²SCAN", "starting_structure": "a calculated one from the Open Quantum Materials Database"}, "values": {"filled_shells": {"Cr 3d": {"electrons_per_atom": 4.7, "centre_eV": -2.47, "lower_mark_eV": -5.5, "upper_mark_eV": -0.7}, "S 3p": {"electrons_per_atom": 4.7, "centre_eV": -3.8, "lower_mark_eV": -5.6, "upper_mark_eV": -1.8}}, "states_at_the_fermi_level_per_eV_per_atom": 0.34, "mean_states_per_eV_per_atom_in_ranges_from_the_fermi_level": {"−1.5 to 0 eV": 0.45, "−0.3 to 0 eV": 0.41, "0 to 0.3 eV": 0.29, "0 to 1.5 eV": 0.23}, "shares_at_the_fermi_level_percent": {"Cr 3d": 61, "S 3p": 32, "the rest": 7}, "states_at_the_fermi_level_per_eV_per_atom_of_its_element": {"Cr 3d": 0.48, "S 3p": 0.19}}, "ground_state": {"method": "r²SCAN", "program": "our DFT code", "energy_above_hull_meV_per_atom": 24, "magnetic_order": "ferromagnetic"}, "notes_on_the_results": {"notes": ["Within 1.5 eV of the Fermi level the density of states, per eV and atom and averaged over about 0.1 eV, is highest (0.98) at the upper end of that range. Within 1.5 eV of the Fermi level it is lowest (0.006) at +0.85 eV.", "The remaining notes are on the crystal's structure and ground state.", "The crystal lies 24 meV per atom above another structure of this formula, one from the Materials Project in space group C2/m.", "The Cr ions lie on a symmetry axis and, by a rough count from the net moment, may have their d level partly filled, and no run started from a Jahn–Teller distortion that alternates from ion to ion. So r²SCAN could have missed a gap that needs such a distortion, or an order of the orbitals or charges."]}, "run_times": {"this_property": ["Our DFT code, r²SCAN single point with density of states (14 atoms, 6×6×6 k-mesh, 12×12×12 k-mesh for the density of states, spin-polarised): 24 s on 16 vCPUs (AMD EPYC)."]}}